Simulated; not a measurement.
{"formula": "Li2VBr4", "space_group": "Cmmm", "property": "lattice thermal conductivity", "of": {"temperature_K": 600}, "method": {"name": "the phonons' Boltzmann equation with three-phonon, four-phonon and isotope scattering but none by spins, and wave-like tunnelling between branches, on forces from r²SCAN+U", "program": "The DFT code, phono3py 4.13 and FourPhonon 1.3, with our own scripts for the force constants", "known_error": "In our tests near 300 K, some in PBEsol, crystals that were too anharmonic for this method or had imaginary modes came out at 0.3 to 4 times the measured value."}, "notes": ["The crystal is taken as perfectly ordered, and any mixing of its elements on one kind of site, as in a solid solution, would usually lower the conductivity, and greatly if their masses differ widely.", "The forces are those of the antiferromagnetic state that was calculated, at 0 K. Heat that the spins carry is left out, and so is their scattering of phonons. That scattering would lower the lattice's part, above all where the spins are disordered. In our test at 300 K, MnF₂, MnO and MnTe, and NiO and Fe₂O₃ with a U, came out at 0.7 to 1.4 times their measured conductivities, but Cr₂O₃ at 3.4 times.", "An element's sites are numbered in the order in which the structure lists them.", "Wavevectors q are in the reciprocal axes of the conventional cell.", "The remaining notes are on the crystal's structure and ground state.", "In our tests on five chlorides and bromides, the gap in r²SCAN with a U was up to 1.5 eV too narrow.", "r²SCAN+U can choose the wrong magnetic order, or give one to a crystal that really has none."], "caution": "Some of these results are doubtful; see the notes after them.", "values": {"conductivity_W_per_m_K": null}, "structure": {"cell": {"a": 7.783, "b": 10.997, "c": 3.834}, "sites": [["Li", "4e", 0.25, 0.25, 0], ["V", "2c", 0.5, 0, 0.5], ["Br", "4g", 0.2622, 0, 0], ["Br", "4j", 0, 0.2584, 0.5]], "relaxed_in": "r²SCAN+U (U = 1 eV on V)", "starting_structure": "a calculated one, made by putting other elements into a structure from the Materials Project or the Crystallography Open Database and relaxing it with the learned potential PET-OMat"}, "ground_state": {"method": "r²SCAN+U", "program": "dft", "energy_above_hull_meV_per_atom": 3, "magnetic_order": "antiferromagnetic"}, "notes_on_the_results": {"notes": ["The conductivity isn't settled, since in displacements as large as thermal motion's at 600 K the cubic forces are 35.7% of the harmonic ones, and we trust force constants of the lattice at rest only up to 30%. The fitted force constants give no imaginary phonon.", "Its phonons' widths are on average 36.1% of their frequencies, counting none as over 100%, where we trust this perturbation theory only up to 8%. Without four-phonon scattering, whose calculated rates are unsure once they are so high, the mean width would be 17.4%. The solution itself came to 0.56 W/(m K), as a mean over directions. That and the figures below may be far off, and count as no values. In our tests, crystals that were too anharmonic mostly came out at 0.4 to 0.9 times their measured conductivities, but CuI at 4 times. The force constants were fitted to the forces in 72 randomly displaced supercells, with Born charges found by perturbation theory with PBEsol+U, on the crystal as relaxed in that, with a U of 2.4 eV on V.", "By direction, the solution came to 0.39 W/(m K) along a, 0.41 along b and 0.88 along c.", "The heat capacity is 1.75 MJ/(m³ K). In displacements as large as classical thermal motion's, the cubic forces are 36% of the harmonic ones. The strongest bonds set that figure, which says little of a loosely held atom. Over all the modes, most of which carry little heat, the phonons' widths are on average 36.1% of their frequencies, and would be 17.4% without four-phonon scattering. Four-phonon collisions make 26% of the scattering of those that carry the heat.", "Half of the heat is carried by phonons below 47 cm⁻¹, and nine tenths below 104, in a spectrum that reaches 320. Half is carried by free paths of over 2.8 nm, in modes that hold 2.3% of the heat capacity. Half is carried by phonons that are faster than 1.8 km/s, and half by those that live longer than 1.6 ps. These medians follow whichever modes still carry the heat, so more scattering can raise them. Those figures are of the mean over directions. In the worst one, half of the heat is carried by modes that hold 0.50% of the heat capacity, and the carriers' velocities have a median component that way of 1.2 km/s, and their lifetimes a median of 2.4 ps. In the best, those are 2.4%, 1.5 km/s and 1.4 ps.", "By frequency, in steps of 20 cm⁻¹ from zero, the shares of the heat are 17, 22, 25, 16, 10, 5 and 2%, with 4% above 140. By branch, counted from the lowest at each wavevector, the first 6 carry 17, 32, 28, 5, 4 and 3%, and the other 15 together 12%.", "These are the 8 modes with the largest shares of the heat on this mesh of 1,530 wavevectors, each with its number of equivalent wavevectors, its frequency, speed and lifetime, and their joint share: branch 3 at q = (0, 0, 1/17), ×2, 19 cm⁻¹, 3.7 km/s, 12 ps, 2.5%; branch 2 at q = (1/9, 0, 1/17), ×4, 15 cm⁻¹, 2.0 km/s, 18 ps, 1.9%; branch 3 at q = (1/9, 0, 0), ×2, 15 cm⁻¹, 3.0 km/s, 13 ps, 1.5%; branch 2 at q = (1/9, 0, 0), ×2, 9 cm⁻¹, 2.0 km/s, 28 ps, 1.4%; branch 2 at q = (1/9, 1/5, 1/17), ×8, 20 cm⁻¹, 2.1 km/s, 6.6 ps, 1.4%; branch 1 at q = (0, 1/5, 0), ×2, 12 cm⁻¹, 1.9 km/s, 19 ps, 1.3%; branch 3 at q = (0, 1/5, 1/17), ×4, 27 cm⁻¹, 3.3 km/s, 3.6 ps, 1.1%; branch 2 at q = (0, 0, 1/17), ×2, 10 cm⁻¹, 2.0 km/s, 18 ps, 1.1%. The modes nearest Γ also stand for the longer waves that the mesh misses, so their shares, and those of the lowest frequencies, depend on the mesh. The four-phonon rates are sampled at random, so the lifetime and share of a mode that is scattered mostly that way can be far off.", "It would be 28% higher without four-phonon scattering, the same with one isotope of each element, and 1% lower by relaxation times, which treat every collision as resisting the flow. Tunnelling between modes gives 32% of it, or 0.18 W/(m K), which is left out of the shares of the heat above. Our own correction for the longest sound waves, which phono3py's mesh samples poorly, gives 5% of the conductivity. In grains of 100 nm, whose walls scatter every phonon, it is 0.53 W/(m K), or 95% as much. That includes 0.18 W/(m K) of tunnelling, which was calculated again with the walls' scattering added to the modes' widths. Of the heat in those grains, tunnelling aside, half is carried below 50 cm⁻¹ and nine tenths below 107, and the lowest three branches carry 75%. With tunnelling, the conductivity within such a grain is 0.36 W/(m K) along a, 0.40 along b and 0.84 along c. Tunnelling isn't calculated again for the mean values without four-phonon scattering and with one isotope of each element, but is held at 0.18 W/(m K).", "By the fitted force constants, the lowest optical mode at Γ is 69 cm⁻¹, with 100% of its kinetic energy on Br (65% on Br1 and 35% on Br2); and the lowest mode of the waves that double the cell, at q = (1/2, 1/2, 0), is 32 cm⁻¹, with 82% of its kinetic energy on Br (46% on Br1 and 36% on Br2) and 17% on V. Under 40 cm⁻¹ the fit can be off by tens of cm⁻¹, and can hide a weak instability. A mode can be low because its atoms are heavy, so these shares needn't show which atom is held most loosely.", "At 600 K its phonons are strongly damped. Heat then also shifts their frequencies, which is left out, and can change the value by a third or more.", "A separate calculation of its harmonic spectrum, by frozen waves, found no imaginary mode at its own wavevectors.", "The remaining notes are on the crystal's structure and ground state.", "Learned potentials relaxed some other structures of this formula and put them higher, and DFT didn't calculate them, so one may still be lower."]}, "run_times": {"this_property": ["Drawing of randomly displaced supercells: 1 s on 4 vCPUs (Intel Xeon).", "r²SCAN+U single point, 76 runs (spin-polarised): from 8 s (42 atoms, 4 k-points) to 56 s (70 atoms, 2×2×2 k-mesh) on 16 vCPUs, summing to 30 min.", "PBEsol+U single point, 2 runs (14 atoms, spin-polarised): 8 s (36 k-points) and 19 s (128 k-points) on 4 vCPUs (Intel Xeon).", "PBEsol+U relaxation (14 atoms, 36 k-points, spin-polarised, 5 steps): 27 s on 4 vCPUs (Intel Xeon).", "PBEsol+U single point with band energies, 2 runs (14 atoms, 128 k-points, spin-polarised): 11 s (bands at 23 k-points) and 23 s (bands at 53 k-points) on 16 vCPUs (Intel Xeon).", "PBEsol+U DFPT permittivity and Born charges with their ground state (14 atoms, 48 k-points, further k-points of its own for the field's response, spin-polarised): 21 s on 16 vCPUs (Intel Xeon).", "phono3py and FourPhonon, phonon Boltzmann transport with three-phonon scattering and randomly sampled four-phonon processes, after a fit of force constants to given forces (7 atoms, 1,530 three-phonon q-points): 3.9 min on 16 vCPUs (AMD EPYC).", "Together these used 9.3 vCPU-hours."]}}